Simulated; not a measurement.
{"series": "Core levels after a step on Si(100)-(2×1), with one H on each dimer atom: Si(nPr)L₃ binds at Si–H and loses L as HL", "what_changes": "the ligand L", "about": "These values are gathered from the members' own records, and the series may have further members that aren't given here. A pair of members is compared in the methods that have both. The methods disagree on it if two put it in opposite orders, each by more than any stated margin, and it's otherwise too close to tell if one is within that margin. Signs are counted likewise. A percentage is null where the mean size is within the margin. Agreement between methods doesn't show that they're right.", "quantities": [{"quantity": "Si 2p3/2 binding energy from the clean face's vacuum level, in eV", "methods_and_checks": ["Plane-wave PAW DFT in VASP 6.6.1, as the difference of total energies with and without a core hole, corrected on a surface for the hole's periodic images. Each functional takes the same structure, which r²SCAN+rVV10 in our DFT code relaxed, mostly from a learned potential's proposal. Each element's binding energies are tied to one measured line, so the functionals' agreement on their size shows little, and it's their changes between members that test them. The runs have a frozen core, and on our test molecules r²SCAN's 2p shifts of Al, Si, P and S were on average 6 to 7% larger than all-electron PySCF's, by up to 0.6 eV, and some metals' were off by as large a share or more. A small shift whose initial- and final-state parts nearly cancel can be off by a larger one. A member with unlike atoms of an element gives the sort that its note names. Unless the quantity names an element, that atom can be of another element from one member to the next, as the one that binds comes first. Outside metals each face has its own zero, its vacuum level, so a change of binding energy between faces includes that of their potentials, and spectra wouldn't show it as it stands. Members can differ in their site and coverage, and their own records have the known errors."], "members": [{"member": "Cl", "note": "2p3/2 of Si in C3H7Cl2Si, bonded to C and 2 Cl, and to Si of the surface; its sort is unchecked against measurements", "r²SCAN": 106.17, "HSE06": 106.24, "PBEsol": 106.1}, {"member": "OMe", "note": "2p3/2 of Si in C5H13O2Si, bonded to 2 O and C, and to Si of the surface; its sort is unchecked against measurements", "r²SCAN": 105.51, "HSE06": 105.54, "PBEsol": 105.45}], "agreement": {"margin": 0.1, "all methods": {"on_each_member's_sign": {"agree": 2, "disagree": 0}, "on_each_pair's_order": {"agree": 1, "disagree": 0}}, "HSE06 against r²SCAN": {"on_each_member's_sign": {"agree": 2, "disagree": 0}, "on_each_pair's_order": {"agree": 1, "disagree": 0}, "mean_difference": 0.05, "mean_absolute_difference_as_percent_of_the_mean_size": 0.0, "mean_absolute_difference_in_changes_between_members_as_percent_of_their_mean_size": 6.1}, "PBEsol against r²SCAN": {"on_each_member's_sign": {"agree": 2, "disagree": 0}, "on_each_pair's_order": {"agree": 1, "disagree": 0}, "mean_difference": -0.065, "mean_absolute_difference_as_percent_of_the_mean_size": 0.1, "mean_absolute_difference_in_changes_between_members_as_percent_of_their_mean_size": 1.5}}}, {"quantity": "C 1s binding energy from the clean face's vacuum level, in eV", "methods_and_checks": ["Plane-wave PAW DFT in VASP 6.6.1, as the difference of total energies with and without a core hole, corrected on a surface for the hole's periodic images. Each functional takes the same structure, which r²SCAN+rVV10 in our DFT code relaxed, mostly from a learned potential's proposal. Each element's binding energies are tied to one measured line, so the functionals' agreement on their size shows little, and it's their changes between members that test them. The runs have a frozen core, and on our test molecules r²SCAN's 2p shifts of Al, Si, P and S were on average 6 to 7% larger than all-electron PySCF's, by up to 0.6 eV, and some metals' were off by as large a share or more. A small shift whose initial- and final-state parts nearly cancel can be off by a larger one. A member with unlike atoms of an element gives the sort that its note names. Unless the quantity names an element, that atom can be of another element from one member to the next, as the one that binds comes first. Outside metals each face has its own zero, its vacuum level, so a change of binding energy between faces includes that of their potentials, and spectra wouldn't show it as it stands. Members can differ in their site and coverage, and their own records have the known errors."], "members": [{"member": "Cl", "note": "1s of C in C3H7Cl2Si, bonded to 2 H, C and Si; its sort is unchecked against measurements", "r²SCAN": 289.0, "HSE06": 289.03, "PBEsol": 289.05}, {"member": "OMe", "note": "1s of C in C5H13O2Si, bonded to 3 H and O; its sort is unchecked against measurements", "r²SCAN": 290.91, "HSE06": 290.92, "PBEsol": 290.79}], "agreement": {"margin": 0.1, "all methods": {"on_each_member's_sign": {"agree": 2, "disagree": 0}, "on_each_pair's_order": {"agree": 1, "disagree": 0}}, "HSE06 against r²SCAN": {"on_each_member's_sign": {"agree": 2, "disagree": 0}, "on_each_pair's_order": {"agree": 1, "disagree": 0}, "mean_difference": 0.02, "mean_absolute_difference_as_percent_of_the_mean_size": 0.0, "mean_absolute_difference_in_changes_between_members_as_percent_of_their_mean_size": 1.0}, "PBEsol against r²SCAN": {"on_each_member's_sign": {"agree": 2, "disagree": 0}, "on_each_pair's_order": {"agree": 1, "disagree": 0}, "mean_difference": -0.035, "mean_absolute_difference_as_percent_of_the_mean_size": 0.0, "mean_absolute_difference_in_changes_between_members_as_percent_of_their_mean_size": 8.9}}}, {"quantity": "shift from the substrate's own line, of a surface atom that the species has changed, in eV", "methods_and_checks": ["Plane-wave PAW DFT in VASP 6.6.1, as the difference of total energies with and without a core hole, corrected on a surface for the hole's periodic images. Each functional takes the same structure, which r²SCAN+rVV10 in our DFT code relaxed, mostly from a learned potential's proposal. Each element's binding energies are tied to one measured line, so the functionals' agreement on their size shows little, and it's their changes between members that test them. The runs have a frozen core, and on our test molecules r²SCAN's 2p shifts of Al, Si, P and S were on average 6 to 7% larger than all-electron PySCF's, by up to 0.6 eV, and some metals' were off by as large a share or more. A small shift whose initial- and final-state parts nearly cancel can be off by a larger one. A member with unlike atoms of an element gives the sort that its note names. Unless the quantity names an element, that atom can be of another element from one member to the next, as the one that binds comes first. Outside metals each face has its own zero, its vacuum level, so a change of binding energy between faces includes that of their potentials, and spectra wouldn't show it as it stands. Members can differ in their site and coverage, and their own records have the known errors."], "members": [{"member": "Cl", "note": "2p3/2 of surface Si bonded to 3 Si, and to Si of the species; its sort is unchecked against measurements", "r²SCAN": 0.14, "HSE06": 0.16, "PBEsol": 0.13}, {"member": "OMe", "note": "2p3/2 of surface Si bonded to 3 Si, and to Si of the species; its sort is unchecked against measurements", "r²SCAN": -0.04, "HSE06": -0.02, "PBEsol": -0.03}], "agreement": {"margin": 0.1, "all methods": {"on_each_member's_sign": {"agree": 1, "disagree": 0, "too_close_to_tell": 1}, "on_each_pair's_order": {"agree": 1, "disagree": 0}}, "HSE06 against r²SCAN": {"on_each_member's_sign": {"agree": 1, "disagree": 0, "too_close_to_tell": 1}, "on_each_pair's_order": {"agree": 1, "disagree": 0}, "mean_difference": 0.02, "mean_absolute_difference_as_percent_of_the_mean_size": null, "mean_absolute_difference_in_changes_between_members_as_percent_of_their_mean_size": 0.0}, "PBEsol against r²SCAN": {"on_each_member's_sign": {"agree": 1, "disagree": 0, "too_close_to_tell": 1}, "on_each_pair's_order": {"agree": 1, "disagree": 0}, "mean_difference": 0.0, "mean_absolute_difference_as_percent_of_the_mean_size": null, "mean_absolute_difference_in_changes_between_members_as_percent_of_their_mean_size": 11.1}}}]}